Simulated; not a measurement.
{"series": "Ions by the loss of H from AlH2L (L neutral), in the gas", "what_changes": "the ligand L", "about": "These values are gathered from the members' own records, and the series may have further members that aren't given here. A pair of members is compared in the methods that have both. The methods disagree on it if two put it in opposite orders, each by more than any stated margin, and it's otherwise too close to tell if one is within that margin. Signs are counted likewise. A percentage is null where the mean size is within the margin. Agreement between methods doesn't show that they're right.", "quantities": [{"quantity": "the threshold at 0 K of dissociative attachment, with the electron on what is lost, in eV"}, {"quantity": "the threshold at 0 K of dissociative ionisation, in eV", "methods_and_checks": ["A threshold is the least energy that an electron has to bring for the parts at rest, with no barrier or resonance calculated, and a negative one means that the step gives out energy. Single points in PySCF, in a triple-zeta basis with diffuse functions (quadruple zeta for CCSD(T)), on ωB97X-D3(BJ) structures, with a shared spin–orbit shift and, unless the value is vertical, zero-point energy. A member may never have been made. Each ion has the lowest form that any start reached. Other isomers weren't searched for, and may lie lower. The check that follows covers only the members that are marked as within it. On 16 measured thresholds of dissociative ionisation (of halomethanes, three hydrides and three carbonyls), ωB97M-V is off by a mean of 0.25 eV (2.1%), which passes the limit of 3% that was set beforehand, as do its trends."], "members": [{"member": "e⁻ + AlH2(PH3) → AlH(PH3)⁺ + H + 2 e⁻ (L = PH3, phosphine)", "ωB97M-V": 9.26, "PBE0-D3(BJ)": 9.27, "r²SCAN-D4": 9.39, "B2GP-PLYP-D3(BJ)": 9.18, "CCSD(T)": 9.36}, {"member": "e⁻ + AlH2(AsH3) → AlH(AsH3)⁺ + H + 2 e⁻ (L = AsH3, arsine)", "ωB97M-V": 9.27, "PBE0-D3(BJ)": 9.28, "r²SCAN-D4": 9.4, "B2GP-PLYP-D3(BJ)": 9.19, "CCSD(T)": 9.37}, {"member": "e⁻ + AlH2(NH3) → AlH(NH3)⁺ + H + 2 e⁻ (L = NH3, ammine)", "ωB97M-V": 8.95, "PBE0-D3(BJ)": 8.97, "r²SCAN-D4": 9.06, "B2GP-PLYP-D3(BJ)": 8.91, "CCSD(T)": 9.09}, {"member": "e⁻ + AlH2(NMe3) → AlH(NMe3)⁺ + H + 2 e⁻ (L = NMe3, trimethylamine)", "ωB97M-V": 8.66, "PBE0-D3(BJ)": 8.65, "r²SCAN-D4": 8.75, "B2GP-PLYP-D3(BJ)": 8.59, "CCSD(T)": 8.79}, {"member": "e⁻ + AlH2(NEtMe2) → AlH(NEtMe2)⁺ + H + 2 e⁻ (L = NEtMe2, ethyldimethylamine)", "ωB97M-V": 8.51, "PBE0-D3(BJ)": 8.5, "r²SCAN-D4": 8.6, "B2GP-PLYP-D3(BJ)": 8.46, "CCSD(T)": 8.64}, {"member": "e⁻ + AlH2(OH2) → AlH(OH2)⁺ + H + 2 e⁻ (L = OH2, aqua)", "ωB97M-V": 9.02, "PBE0-D3(BJ)": 9.05, "r²SCAN-D4": 9.13, "B2GP-PLYP-D3(BJ)": 8.98, "CCSD(T)": 9.15}], "agreement": {"margin": 0.05, "all methods": {"on_each_member's_sign": {"agree": 6, "disagree": 0}, "on_each_pair's_order": {"agree": 14, "disagree": 0, "too_close_to_tell": 1}}, "PBE0-D3(BJ) against ωB97M-V": {"on_each_member's_sign": {"agree": 6, "disagree": 0}, "on_each_pair's_order": {"agree": 14, "disagree": 0, "too_close_to_tell": 1}, "mean_difference": 0.00833, "mean_absolute_difference_as_percent_of_the_mean_size": 0.2, "mean_absolute_difference_in_changes_between_members_as_percent_of_their_mean_size": 5.1}, "r²SCAN-D4 against ωB97M-V": {"on_each_member's_sign": {"agree": 6, "disagree": 0}, "on_each_pair's_order": {"agree": 14, "disagree": 0, "too_close_to_tell": 1}, "mean_difference": 0.11, "mean_absolute_difference_as_percent_of_the_mean_size": 1.2, "mean_absolute_difference_in_changes_between_members_as_percent_of_their_mean_size": 5.6}, "B2GP-PLYP-D3(BJ) against ωB97M-V": {"on_each_member's_sign": {"agree": 6, "disagree": 0}, "on_each_pair's_order": {"agree": 14, "disagree": 0, "too_close_to_tell": 1}, "mean_difference": -0.06, "mean_absolute_difference_as_percent_of_the_mean_size": 0.7, "mean_absolute_difference_in_changes_between_members_as_percent_of_their_mean_size": 6.0}, "CCSD(T) against ωB97M-V": {"on_each_member's_sign": {"agree": 6, "disagree": 0}, "on_each_pair's_order": {"agree": 14, "disagree": 0, "too_close_to_tell": 1}, "mean_difference": 0.122, "mean_absolute_difference_as_percent_of_the_mean_size": 1.4, "mean_absolute_difference_in_changes_between_members_as_percent_of_their_mean_size": 5.1}}}, {"quantity": "the threshold at 0 K of dissociative attachment, with the electron on what remains, in eV"}]}